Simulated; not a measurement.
{"formula": "WO(P2O7)", "space_group": "Pnma", "property": "electric field gradients and quadrupole couplings", "method": {"name": "r²SCAN+rVV10", "program": "dft", "known_error": "In our tests on 74 crystals, 83 quadrupole couplings of various elements lay typically 10% from the measured ones, and within 25% four times in five, though small ones can be far off."}, "notes": ["The gradients are for atoms at rest. Vzz is the tensor's principal value of largest size. A coupling is the size of eQVzz/h, for the isotope's tabulated quadrupole moment Q (Stone, IAEA, INDC(NDS)-0833, 2021). A site's number counts its element's sites in the structure's order.", "Spin–orbit coupling is left out, which can move the gradients at and beside W. In our tests it moved some heavy elements' by next to nothing, and Bi's in Bi₂Se₃ by over half.", "We haven't compared a gradient at W with measurement, so the known error doesn't cover it.", "The remaining notes are on the crystal's structure and ground state.", "A real form can lie above another if it is made at high pressure or temperature. DFT can also misrank two forms, as r²SCAN puts rutile above anatase, and hcp Co above bcc.", "The gap in r²SCAN+rVV10 is typically 20 to 30% too narrow, by our tests."], "structure": {"cell": {"a": 16.354, "b": 5.164, "c": 6.64}, "sites": [["W", "4c", 0.1254, 0.25, 0.1158], ["P", "4c", 0.3333, 0.25, 0.2854], ["P", "4c", 0.4254, 0.25, 0.9001], ["O", "4c", 0.0131, 0.25, 0.6371], ["O", "4c", 0.0243, 0.25, 0.0697], ["O", "4c", 0.2546, 0.25, 0.173], ["O", "4c", 0.4065, 0.25, 0.134], ["O", "8d", 0.1248, 0.5143, 0.318], ["O", "8d", 0.1556, 0.5104, 0.9171]], "relaxed_in": "r²SCAN+rVV10", "starting_structure": "a calculated one from the Materials Project"}, "values": {"sites": {"W": {"Vzz_1e21_V_per_m2": -14.1, "asymmetry": 0.45}, "P1": {"Vzz_1e21_V_per_m2": -3.45, "asymmetry": 0.61}, "P2": {"Vzz_1e21_V_per_m2": -6.78, "asymmetry": 0.33}, "O1": {"Vzz_1e21_V_per_m2": 7.18, "asymmetry": 0.03, "Vzz_axis": "towards a neighbouring P", "isotope": "17O", "quadrupole_coupling_size_MHz": 4.44, "highest_NQR_line_MHz": 1.33}, "O2": {"Vzz_1e21_V_per_m2": -6.33, "asymmetry": 0.0, "Vzz_axis": "towards a neighbouring W", "isotope": "17O", "quadrupole_coupling_size_MHz": 3.92, "highest_NQR_line_MHz": 1.18}, "O3": {"Vzz_1e21_V_per_m2": 9.93, "asymmetry": 0.04, "Vzz_axis": "towards a neighbouring P", "isotope": "17O", "quadrupole_coupling_size_MHz": 6.14, "highest_NQR_line_MHz": 1.84}, "O4": {"Vzz_1e21_V_per_m2": 14.7, "asymmetry": 0.21, "Vzz_axis": "at 20° to its shortest bond (to P)", "isotope": "17O", "quadrupole_coupling_size_MHz": 9.12, "highest_NQR_line_MHz": 2.71}, "O5": {"Vzz_1e21_V_per_m2": 10.3, "asymmetry": 0.3, "Vzz_axis": "towards a neighbouring P", "isotope": "17O", "quadrupole_coupling_size_MHz": 6.39, "highest_NQR_line_MHz": 1.89}, "O6": {"Vzz_1e21_V_per_m2": 11.4, "asymmetry": 0.19, "Vzz_axis": "towards a neighbouring P", "isotope": "17O", "quadrupole_coupling_size_MHz": 7.05, "highest_NQR_line_MHz": 2.1}}}, "ground_state": {"method": "r²SCAN+rVV10", "program": "dft", "energy_above_hull_meV_per_atom": 14, "magnetic_order": "none"}, "notes_on_the_results": {"notes": ["By Löwdin's projections, O4's p orbital along the axis of Vzz holds 1.47 electrons, and the two across it 1.81 each on average; O5's p orbital along the axis of Vzz holds 1.52 electrons, and the two across it 1.75 each on average; O6's p orbital along the axis of Vzz holds 1.53 electrons, and the two across it 1.77 each on average. These counts move charge from anions to cations, so they compare only between sites with like neighbours, and to about 0.03 electron. In our tests such counts followed large changes of a gradient, but not always those of about 10%.", "The remaining notes are on the crystal's structure and ground state.", "The crystal lies 14 meV per atom above another structure of this formula, one from the Materials Project in space group C2/m."]}, "run_times": {"this_property": ["r²SCAN+rVV10 single point with electric field gradients (44 atoms, 72 k-points): 24 s on 16 vCPUs (AMD EPYC).", "r²SCAN+rVV10 single point (44 atoms, 72 k-points): 30 s on 16 vCPUs (AMD EPYC).", "Together these used 14 vCPU-minutes."]}}